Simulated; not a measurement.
{"formula": "Cs4CuAuP2", "space_group": "C2/m", "property": "electric field gradients and quadrupole couplings", "method": {"name": "r²SCAN+rVV10", "program": "dft", "known_error": "These runs use's own PAW data, which differ from the ground state's."}, "notes": ["The gradients are for atoms at rest. Vzz is the tensor's principal value of largest size. A coupling is the size of eQVzz/h, for the isotope's tabulated quadrupole moment Q (Stone, IAEA, INDC(NDS)-0833, 2021).", "Spin–orbit coupling is left out, which can move the gradients at and beside Au. In our tests it moved some heavy elements' by next to nothing, and Bi's in Bi₂Se₃ by over half."], "caution": "The crystal's structure or ground state is in some doubt; see the notes after the results.", "values": {"sites": {"Cs": {"Vzz_1e21_V_per_m2": -7.64, "asymmetry": 0.3, "isotope": "133Cs", "quadrupole_coupling_size_MHz": 0.633, "highest_NQR_line_MHz": 0.134}, "Cu": {"Vzz_1e21_V_per_m2": -10.3, "asymmetry": 0.14, "isotope": "63Cu", "quadrupole_coupling_size_MHz": 54.8, "highest_NQR_line_MHz": 27.5}, "Au": {"Vzz_1e21_V_per_m2": -61.4, "asymmetry": 0.07, "Vzz_axis": "towards a neighbouring P", "isotope": "197Au", "quadrupole_coupling_size_MHz": 812, "highest_NQR_line_MHz": 407}, "P": {"Vzz_1e21_V_per_m2": 3.35, "asymmetry": 0.17}}}, "structure": {"cell": {"a": 7.604, "b": 10.903, "c": 6.303, "beta": 90.74}, "sites": [["Cs", "8j", 0.1495, 0.3301, 0.2511], ["Cu", "2a", 0, 0, 0], ["Au", "2c", 0, 0, 0.5], ["P", "4i", 0.2224, 0, 0.2328]], "relaxed_in": "r²SCAN+rVV10", "starting_structure": "a calculated one from the Open Quantum Materials Database"}, "ground_state": {"method": "r²SCAN+rVV10", "program": "dft", "energy_above_hull_meV_per_atom": 0, "magnetic_order": "none"}, "notes_on_the_results": {"notes": ["By Löwdin's projections in the DFT code, Au's d orbitals hold 9.63 electrons, and dxy + dx²−y² − (dxz + dyz)/2 − dz² is +0.18, with z along the axis of Vzz. These counts move charge from anions to cations, so they compare only between sites with like neighbours, and to about 0.03 electron. A positive imbalance makes Vzz more positive, but uneven p orbitals, which aren't counted, often outweigh it.", "The gradient at Au is less sure than the known error says. Those of linear gold(I) were 11 to 38% too small, and those of square-planar gold(III) up to 1.9 mm/s off, most of all where the measured one is near zero.", "The remaining notes are on the crystal's structure and ground state.", "At its size, the gap in r²SCAN+rVV10 is typically 20 to 40% too narrow, by our tests, and can be under half the real one."]}, "run_times": {"this_property": ["r²SCAN+rVV10 single point with electric field gradients (8 atoms, 150 k-points): 19 s on 4 vCPUs (Intel Xeon).", "r²SCAN+rVV10 single point (8 atoms, 150 k-points): 40 s on 4 vCPUs (Intel Xeon).", "Together these used 3.9 vCPU-minutes."]}}